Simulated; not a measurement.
{"formula": "YSi3N5", "space_group": "P2_12_12_1", "property": "point defect", "of": {"defect": "S on N's site", "site": ["N", "4a", 0.183, 0.7045, 0.6994]}, "method": {"name": "HSE06 supercell at one k-point, with the atoms held where r²SCAN left them after a search in PBEsol, and corrected for its size", "program": "VASP 6.6.1, with our DFT code for the band gap and the permittivities, and pydefect 0.10.1 for the correction"}, "notes": ["Only the nearest neighbours are listed, so longer bonds may be left out.", "The remaining notes are on the crystal's structure and ground state.", "The gap in r²SCAN is typically 20 to 30% too narrow, by our tests."], "caution": "Some of these results are doubtful; see the notes after them.", "values": {"host_band_gap_eV": 5.14, "stable_charges": [1, -1], "transition_levels": [{"charges": "+1/-1", "above_valence_band_eV": 3.95, "below_conduction_band_eV": 1.19}]}, "structure": {"cell": {"a": 4.715, "b": 7.74, "c": 11.158}, "sites": [["Y", "4a", 0.0034, 0.0536, 0.3201], ["Si", "4a", 0.0039, 0.7914, 0.5824], ["Si", "4a", 0.0318, 0.6626, 0.8354], ["Si", "4a", 0.0412, 0.9634, 0.0399], ["N", "4a", 0.0782, 0.8431, 0.9163], ["N", "4a", 0.1812, 0.8819, 0.1693], ["N", "4a", 0.183, 0.7045, 0.6994], ["N", "4a", 0.2048, 0.4782, 0.9002], ["N", "4a", 0.2275, 0.1452, 0.9839]], "relaxed_in": "r²SCAN", "starting_structure": "a guess, made by putting other elements into another crystal's structure, and relaxing or resizing it with learned potentials"}, "ground_state": {"method": "r²SCAN", "program": "our DFT code", "energy_above_hull_meV_per_atom": 31, "magnetic_order": "none"}, "notes_on_the_results": {"notes": ["Charges from +1 to −1 were calculated, in a supercell of 72 atoms whose images lie 9.1 Å apart. There, at one mean-value k-point, away from Γ, VASP relaxed 14 defect structures with PBEsol, and then, with r²SCAN, the best at each charge that the defect held. A relaxation stops, often at its first step in the second functional, once it is predicted to gain under 4 meV more in the first or 8 meV in the second, and that gain is counted. One that runs out of steps may have up to 50 meV left. The size correction (after Kumagai and Oba) uses a static permittivity of 12.4 to 17.3 by axis. Of three sites it is on the one that is lowest at a charge of +1, by 0.61 and 1.48 eV in PBEsol. Its other charges were started only there, and on another site its levels may differ. Of the five sites that N has, only three were calculated.", "VASP then ran HSE06 on three of the defect's structures and on the perfect cell, with the atoms held. Those are the states that were stable in r²SCAN or might become so, and the hybrid hasn't tested any other charge. The valence-band top is the perfect cell's highest level, moved by r²SCAN's step from its k-point to the true top, and the gap of 5.1 eV is HSE06's by our DFT code.", "As the Fermi level rises through the gap, the defect's charge goes from +1 to −1. (+1/−1) lies 3.95 eV above the valence-band top and 1.19 eV below the conduction-band bottom. It takes more than one electron at once (negative U), and there the charge 0 lies 0.27 eV higher.", "Counting from the valence-band top, the study from r²SCAN's energies, in the same gap, has (+1/−1) at 4.00 eV.", "At a charge of +1, it has 2 Si at 2.11 Å and 2 Y at 2.68 to 2.83 Å, where N had 2 Si at 1.70 Å and 2 Y at 2.51 to 2.74 Å, and lies 0.3 Å off the site. At a charge of −1, it has 2 Si at 2.10 to 2.22 Å and 2 Y at 2.58 to 2.86 Å, where N had 2 Si at 1.70 Å and 2 Y at 2.51 to 2.74 Å, and lies 0.4 Å off the site, and one N atom has moved 0.9 Å away from the defect's site.", "HSE06 often makes so wide a gap too narrow, by a few tenths of an eV or, in the widest, by over 2 eV, so levels may lie further from one edge or both than is given, and one just inside the true gap may be missed."], "on_the_method": {"known_error": "Twenty donors' levels were 0.13 eV from measured ones on average, but the eight deeper than 0.1 eV were 0.3 off and the worst 1.2."}}, "run_times": {"this_property": ["Our DFT code, r²SCAN single point (36 atoms, 30 k-points): 22 s on 4 vCPUs (AMD EPYC).", "Our DFT code, HSE06 single point with band energies (36 atoms, 18 k-points, bands at 6 k-points): 3.4 min on 16 vCPUs (AMD EPYC).", "Our DFT code, r²SCAN single point with band energies (36 atoms, 72 k-points, bands at 4 k-points): 16 s on 16 vCPUs (AMD EPYC).", "Our DFT code, r²SCAN DFPT Γ-point phonons, permittivity and Born charges with their ground state (36 atoms, 30 k-points, further k-points of its own for the field's response): 2.4 min on 16 vCPUs (AMD EPYC).", "pydefect, finite-size charge corrections, 15 runs: 2 s each on 4 vCPUs, summing to 30 s.", "Its runs, timed or not, include those on the perfect crystal, and the semilocal search for the defect's structures."]}}